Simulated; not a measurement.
{"formula": "Y2Co4Ge3P", "space_group": "P4mm", "property": "magnetic moments under pressure", "method": {"name": "r²SCAN, from cells of slightly less and more volume with the shape and atoms relaxed, at 0 K", "program": "dft", "known_error": "In our tests of r²SCAN on three strongly magnetic metals, the net moment's fall with pressure was within 12% of the measured one in two of them, but three times too small in YFe₂, and in 29 crystals whose d ln m/d ln V was 1 or more, another meta-GGA found no magnetic order in half, and typically differed by a factor of two in the rest."}, "notes": ["The remaining notes are on the crystal's structure and ground state.", "r²SCAN puts the magnetic metals Cr, Fe and Co too low in energy beside many of their compounds, so one that has been made can seem unstable, most of all where that element is among its competing phases.", "r²SCAN can give a metal moments that are too large, or that the real one lacks, and can choose the wrong order."], "caution": "Some of these results are doubtful; see the notes after them.", "values": {"log_moment_slope_with_log_volume": 2.85, "hydrostatic_bulk_modulus_GPa": 140}, "structure": {"cell": {"a": 3.925, "c": 9.815}, "sites": [["Y", "1a", 0, 0, 0], ["Y", "1b", 0.5, 0.5, 0.4883], ["Co", "2c", 0.5, 0, 0.2318], ["Co", "2c", 0.5, 0, 0.7467], ["Ge", "1a", 0, 0, 0.3596], ["Ge", "1a", 0, 0, 0.6215], ["Ge", "1b", 0.5, 0.5, 0.8709], ["P", "1b", 0.5, 0.5, 0.1289]], "relaxed_in": "r²SCAN", "starting_structure": "a calculated one, made by putting other elements into a structure from the Materials Project or the Crystallography Open Database and relaxing it with the learned potential PET-OMat"}, "ground_state": {"method": "r²SCAN", "program": "dft", "energy_above_hull_meV_per_atom": 6, "magnetic_order": "ferromagnetic", "kind_of_order_is_decided_in_this_method": false}, "notes_on_the_results": {"notes": ["With 2% less and more volume (steps of 0.02 in ln V), and the shape and atoms relaxed, in the same magnetic order, the pressure changes by +2.93 and −2.66 GPa, which is a bulk modulus of 140 GPa. Each 1% of volume changes a by 0.34% and c by 0.33%.", "The integral of the spin density's size, which is 0.21 μB per atom, changes by −5.31% when squeezed and by +6.09% when stretched, so d ln m/d ln V is 2.85. The net moment changes by −0.081 and +0.087 μB per formula unit.", "Its elastic constants didn't settle whether the structure is mechanically stable, and these results are for it with its symmetry kept.", "The remaining notes are on the crystal's structure and ground state.", "The magnetic order is undecided, since the lowest states are too close to rank with confidence."]}, "run_times": {"this_property": ["r²SCAN relaxation in a fixed cell, 7 runs (10 atoms, 588 k-points, spin-polarised): from 34 s to 53 s (both of those: 3 steps) on 16 vCPUs (AMD EPYC), summing to 4.9 min."]}}